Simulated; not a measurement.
{"material": "amorphous Ge₄₉In₁₄Se₃₇", "family": "infrared chalcogenide glasses", "design": {"base": "Ge", "second": "Se", "second_percent": 37, "third": "In", "third_percent": 14, "fourth": null, "fourth_percent": 0}, "nominal_atomic_percent": {"Ge": 49.0, "In": 14.0, "Se": 37.0}, "method": "One cell of this glass, which learned potentials quenched from the melt and DFT then relaxed. One cell's values scatter about the glass's. The melts were cooled under a load, which was chosen to bring six trial glasses near their measured densities. So fast a quench leaves more disorder than a real glass has, and the composition may really crystallise or unmix. VASP then calculated the cells in r²SCAN+rVV10 at one k-point, without spin. A cell counts as relaxed if no force is over 0.15 eV/Å. A learned potential proposes how the ions follow a strain or a field, and directions in which it slides are pinned. That can leave one cell's modulus a fifth too high. The moduli are Voigt's averages, an upper bound. Neighbours are counted within 0.4 Å of the sum of their covalent radii but not across four-membered rings, and their means are over the atoms. The mean bond length averages each kind of bond's median. The formation energy is from the elements' crystals and molecules, whose runs had their own cutoff and k-meshes, with no correction. The electrons' responses are plain r²SCAN's. The spectrum is of independent electrons on a finer mesh, with the empty bands raised by HSE06's shift. Tauc's line is fitted where α is 100,000 to 400,000 per cm. The index is at 1550 nm, from that spectrum alone. The index leaves out the defects' absorption, below the Tauc gap or under 0.25 eV in r²SCAN. A nearly gapless cell's index can be a fifth from the others'.", "check_against_measurements": {"summary": "Against measurements on chalcogenide films and glasses, this method's mean error, and its root-mean-square error in a change, were: density 3% low and 4% (32 cases, and 1 with no value); Young's modulus 14% low and 20% (32 cases); index 7% high and 11% (18 cases); dielectric constant κ 4% high and 24% (8 cases, and 2 with no value); Tauc gap 22% low and 29% (27 cases). Over amorphous materials of all sorts, they were 1% high and 2% for 50 bond lengths, and 1% high and 13% for 53 coordination numbers. Between like materials the Tauc gap did no better than predicting no change. There were too few cases to judge dielectric constant κ. No formation energy or thermal conductivity was compared.", "properties": {"density": {"bar": "met", "least_change_taken_as_resolved": "10%"}, "Young's modulus": {"bar": "missed, with an error in a change of 20%, against a bar of 13% and 44% for predicting no change", "least_change_taken_as_resolved": "22%"}, "refractive index": {"bar": "missed, with an error in a change of 11%, against a bar of 3.5% and 22% for predicting no change", "least_change_taken_as_resolved": "13%"}, "mean bond length": {"bar": "missed, with an error in a change of 2.7% among films, against a bar of 2% and 22% for predicting no change", "least_change_taken_as_resolved": "4%"}, "mean coordination number": {"bar": "missed, with an error in a change of 13% (15% among films), against a bar of 10% and 69% for predicting no change", "least_change_taken_as_resolved": "17%"}}, "failed": {"Tauc gap, between like materials": "an error in a change of 29%, against a bar of 9% and 24% for predicting no change"}}, "atoms_in_the_cell": {"Ge": 49, "In": 14, "Se": 37}, "density_g_per_cm3": 5.222, "youngs_modulus_gpa": 47.392, "mean_coordination": 3.62, "mean_bond_length_angstrom": 2.588, "formation_energy_ev_per_atom": -0.143, "bulk_modulus_gpa": 34.66, "shear_modulus_gpa": 18.628, "failures": [], "structure_from_the_learned_potential": {"cubic_cell_side_angstrom": 13.748, "positions_angstrom": {"Ge": [[9.323, 11.027, 1.471], [3.686, 4.5, 2.079], [8.239, 5.527, 5.635], [3.902, 2.277, 12.196], [11.955, 4.982, 2.194], [2.562, 2.273, 10.082], [5.792, 4.913, 5.244], [9.077, 11.651, 8.832], [9.28, 13.584, 12.497], [10.981, 1.409, 3.091], [10.522, 4.157, 5.449], [7.8, 7.3, 7.332], [11.38, 6.604, 0.386], [12.412, 1.347, 1.083], [5.648, 9.296, 9.49], [12.68, 9.576, 9.906], [13.53, 6.969, 12.938], [0.755, 2.711, 4.801], [4.149, 6.843, 5.304], [10.348, 12.454, 6.843], [3.465, 6.8, 2.904], [0.342, 5.014, 5.577], [0.928, 11.062, 1.176], [9.252, 13.348, 2.814], [11.783, 3.229, 10.897], [8.752, 9.876, 4.322], [10.1, 9.607, 9.904], [5.377, 12.642, 6.837], [8.811, 8.593, 11.848], [9.067, 0.022, 10.083], [13.682, 3.449, 1.213], [0.528, 3.669, 10.796], [6.85, 10.953, 7.975], [7.205, 9.347, 6.198], [11.625, 0.824, 7.276], [12.48, 1.279, 4.996], [2.34, 11.384, 11.06], [10.43, 1.925, 9.147], [4.736, 13.674, 12.757], [2.014, 6.581, 6.626], [10.985, 1.627, 12.815], [3.258, 4.403, 13.393], [1.854, 2.871, 2.638], [1.289, 8.786, 0.011], [0.835, 4.662, 13.017], [7.071, 13.481, 0.025], [0.657, 13.585, 0.772], [2.839, 13.413, 9.535], [10.542, 4.97, 12.428]], "In": [[6.954, 1.488, 9.579], [3.898, 8.542, 12.817], [6.823, 5.175, 12.83], [12.535, 13.361, 11.148], [1.302, 5.553, 9.05], [7.144, 6.428, 1.644], [0.829, 9.192, 3.853], [9.328, 8.303, 0.789], [10.793, 5.393, 9.081], [13.327, 12.537, 4.592], [2.422, 12.822, 4.602], [4.411, 3.041, 6.557], [6.218, 10.362, 3.389], [0.247, 11.033, 7.947]], "Se": [[2.606, 0.653, 2.061], [0.791, 8.62, 6.332], [7.342, 0.9, 2.092], [8.548, 7.121, 3.794], [5.175, 13.101, 10.408], [4.344, 6.004, 11.954], [1.2, 7.215, 2.139], [8.624, 12.633, 5.089], [2.284, 1.559, 6.198], [3.11, 12.027, 7.504], [10.396, 11.545, 13.037], [3.257, 9.206, 10.086], [0.019, 10.686, 11.81], [4.793, 9.121, 5.651], [8.72, 6.18, 11.147], [5.114, 12.759, 4.443], [6.239, 1.162, 7.044], [1.156, 0.543, 12.333], [3.817, 4.006, 8.911], [5.945, 4.165, 2.901], [9.286, 3.304, 13.546], [6.273, 2.703, 11.857], [2.729, 10.663, 2.773], [9.959, 3.656, 2.998], [13.521, 13.729, 8.497], [3.532, 11.513, 13.218], [6.524, 9.506, 11.719], [13.016, 7.226, 10.531], [6.966, 11.183, 0.764], [5.062, 8.17, 1.701], [11.921, 10.811, 6.113], [8.754, 3.453, 8.371], [13.02, 4.349, 7.577], [6.025, 6.97, 8.896], [10.064, 7.959, 8.029], [12.156, 6.044, 4.42], [12.725, 10.678, 2.672]]}}, "structure_relaxed_by_dft": {"cubic_cell_side_angstrom": 13.701, "positions_angstrom": {"Ge": [[9.365, 11.056, 1.422], [3.664, 4.466, 2.152], [8.257, 5.473, 5.608], [3.882, 2.395, 12.191], [11.851, 4.983, 2.257], [2.599, 2.375, 10.031], [5.796, 4.876, 5.259], [9.057, 11.637, 8.73], [9.201, 13.592, 12.418], [11.008, 1.361, 2.951], [10.42, 3.999, 5.488], [7.837, 7.25, 7.272], [11.328, 6.775, 0.611], [12.419, 1.371, 0.938], [5.613, 9.217, 9.409], [12.597, 9.509, 9.84], [13.448, 7.001, 13.014], [0.737, 2.657, 4.777], [4.134, 6.791, 5.365], [10.288, 12.472, 6.714], [3.428, 6.731, 3.011], [0.318, 4.926, 5.604], [1.123, 10.941, 0.993], [9.223, 13.324, 2.712], [11.759, 3.43, 10.861], [8.676, 9.795, 4.21], [10.061, 9.592, 9.813], [5.391, 12.636, 6.822], [8.837, 8.651, 11.791], [9.026, 0.057, 9.988], [13.6, 3.49, 1.241], [0.592, 3.688, 10.833], [6.826, 10.897, 7.91], [7.222, 9.295, 6.141], [11.515, 0.919, 7.182], [12.456, 1.178, 4.895], [2.242, 11.154, 10.733], [10.398, 2.011, 9.111], [4.474, 13.651, 12.744], [1.964, 6.537, 6.611], [10.98, 1.665, 12.627], [3.256, 4.447, 13.424], [1.825, 2.849, 2.641], [1.476, 8.516, 0.202], [0.836, 4.729, 13.038], [6.935, 13.469, 13.606], [0.7, 13.505, 0.734], [2.533, 13.47, 9.477], [10.573, 5.132, 12.553]], "In": [[6.791, 1.387, 9.63], [4.003, 8.556, 12.735], [6.873, 5.14, 12.777], [12.556, 13.442, 11.122], [1.305, 5.601, 9.093], [7.119, 6.312, 1.614], [0.773, 9.197, 3.804], [9.128, 8.352, 0.832], [10.719, 5.399, 9.097], [13.374, 12.396, 4.614], [2.461, 12.697, 4.693], [4.421, 2.99, 6.569], [6.104, 10.289, 3.325], [0.423, 10.925, 7.955]], "Se": [[2.612, 0.642, 2.079], [0.648, 8.513, 6.265], [7.339, 0.936, 1.973], [8.602, 7.03, 3.728], [4.954, 13.154, 10.338], [4.34, 5.971, 11.953], [1.106, 7.037, 2.32], [8.576, 12.58, 4.973], [2.283, 1.51, 6.185], [3.161, 11.976, 7.435], [10.369, 11.568, 12.918], [3.253, 8.864, 9.879], [13.56, 10.743, 11.715], [4.759, 9.068, 5.698], [8.747, 6.227, 11.144], [5.158, 12.725, 4.428], [6.361, 1.172, 7.002], [1.284, 0.592, 12.255], [3.844, 4.113, 8.857], [5.918, 4.044, 2.938], [9.294, 3.358, 13.495], [6.308, 2.699, 11.91], [2.8, 10.566, 2.787], [9.897, 3.572, 2.973], [13.338, 13.683, 8.458], [3.443, 11.294, 13.047], [6.543, 9.537, 11.612], [12.808, 7.181, 10.629], [6.957, 11.184, 0.774], [5.036, 8.046, 1.765], [11.87, 10.777, 6.124], [8.694, 3.557, 8.409], [12.958, 4.307, 7.618], [6.105, 6.909, 8.859], [10.109, 7.891, 7.94], [12.047, 5.93, 4.507], [12.725, 10.713, 2.568]]}}, "run_times": ["melt and quench on a learned NEP in LAMMPS, and an anneal on PET-MAD-S 1.6, 6 runs (100 atoms): 802 to 898 s each on 4 vCPUs (Intel Xeon).", "r²SCAN+rVV10 relaxation in VASP, 6 runs (100 atoms): 557 to 2,089 s each on 16 vCPUs (AMD EPYC).", "r²SCAN response to a field in VASP, 3 runs (100 atoms): 1,147 to 3,859 s each on 16 vCPUs (AMD EPYC, Intel Xeon).", "r²SCAN+rVV10 force constants in VASP, 3 runs (100 atoms): 408 to 1,097 s each on 16 vCPUs (AMD EPYC, Intel Xeon).", "r²SCAN+rVV10 elastic constants in VASP, 6 runs (100 atoms): 506 to 2,665 s each on 16 vCPUs (AMD EPYC, Intel Xeon).", "HSE06 levels in VASP, 4 runs (100 atoms): 134 to 268 s each on 16 vCPUs (AMD EPYC, Intel Xeon).", "r²SCAN optical spectrum in VASP, 4 runs (100 atoms): 305 to 559 s each on 16 vCPUs (AMD EPYC, Intel Xeon).", "r²SCAN response to a field in VASP, with no result: 12,555 s on 16 vCPUs (AMD EPYC)."]}